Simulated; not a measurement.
{"formula": "Ba3Ce2O6", "space_group": "C2/m", "property": "Bader charges", "method": {"name": "r²SCAN+U (U = 1 eV on Ce), with Bader's analysis of the density", "program": "our DFT code", "known_error": "In our tests on over 100 crystals, our DFT code's and VASP's mean charges of an element differed by 0.01 e in the median, and by about 0.3 e at most, in perchlorates, where our DFT code's match a calculation with all the electrons."}, "notes": ["A Bader charge is not an oxidation state: in a salt it's usually smaller, and in an alloy it also counts how the atoms share the space.", "Our own script averages the atoms' charges, and gives any maximum of the density on a bond between two like atoms of a non-metal or metalloid to those atoms.", "The remaining notes are on the crystal's structure and ground state.", "An order of f orbitals can distort a crystal far more here than it really does.", "In our tests on UO₂, CeO₂ and CeF₃, the gap in r²SCAN+U was about 1 to 3 eV too narrow (against the measured gaps in Chen and Kaltsoyannis, J. Phys. Chem. C 126, 11426, 2022; Lukens et al., Chemical Science, 2023; and Itoh et al., Journal of Luminescence, 2009).", "r²SCAN+U can choose the wrong magnetic order, or give one to a crystal that really has none."], "caution": "The crystal's structure or ground state is in some doubt; see the notes after the results.", "structure": {"cell": {"a": 22.085, "b": 4.558, "c": 4.523, "beta": 101.16}, "sites": [["Ba", "2a", 0, 0, 0], ["Ba", "4i", 0.1834, 0, 0.1351], ["Ce", "4i", 0.3996, 0, 0.4077], ["O", "4i", 0.0857, 0, 0.5849], ["O", "4i", 0.2981, 0, 0.2272], ["O", "4i", 0.4197, 0, 0.9249]], "relaxed_in": "r²SCAN+U (U = 1 eV on Ce)", "starting_structure": "a calculated one from the Alexandria database"}, "values": {"mean_charges_e": {"Ba": 1.52, "Ce": 1.96, "O": -1.41}, "mean_basin_volumes_Å3": {"Ba": 26.5, "Ce": 19.8, "O": 17.4}}, "ground_state": {"method": "r²SCAN+U", "program": "our DFT code", "energy_above_hull_meV_per_atom": 99, "magnetic_order": "antiferromagnetic", "kind_of_order_is_decided_in_this_method": false}, "notes_on_the_results": {"notes": ["The remaining notes are on the crystal's structure and ground state.", "The crystal's relaxation began in space group I4/mmm with 11 atoms in the primitive cell, and didn't keep that symmetry.", "The magnetic order is undecided, since the states that were compared may fill their orbitals differently."]}, "run_times": {"this_property": ["Our DFT code, r²SCAN+U single point with Bader charges (22 atoms, 96 k-points, spin-polarised): 99 s on 16 vCPUs (Intel Xeon)."]}}